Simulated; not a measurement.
{"formula": "NiPtSi", "space_group": "Pnma", "property": "orbital make-up of the electronic states", "method": {"name": "r²SCAN, with Löwdin's projections of the states", "program": "our DFT code", "known_error": "In our tests on 61 crystals, our DFT code and VASP agreed within 0.05 eV on a centre and 1 point on a share nine times in ten, but another choice of orbitals often changes a share by 10 to 60% of itself, and typically moves a centre by 0.1 eV, or by 0.3 for an early metal's d and 0.7 for a metal's p."}, "notes": ["Our DFT code projects the states on free atoms' orbitals, made orthogonal by Löwdin's method, and our own script averages over energy, so counts and shares are approximate.", "A shell's centre is the mean energy of the middle 80% of its filled states, over all its element's atoms, and its marks are the means around their 10% and 90% points. Its count includes its share of the bonds, so a formally empty shell has one too.", "Energies are from the Fermi level, and states are counted down to −12 eV, or −17 for Si 3p. A shell may have gaps between its marks, so its centre is a mean and needn't be a level. Weight in a distant band can pull a mark far out, and the centre too.", "Densities of states are of both spins, and are converged to about 5%, except beside narrow peaks and in dips. Those at the Fermi level are averaged over about 0.1 eV, so beside a steep edge they take in its tail.", "The rest of the states lies in shells that aren't named, such as most elements' outer s, or in no orbital, as between the atoms. Most metals' empty p shells aren't projected on, so their neighbours' counts and shares take in part of that weight.", "These states are calculated without spin–orbit coupling, which would split Pt 5d."], "values": {"filled_shells": {"Ni 3d": {"electrons_per_atom": 8.9, "centre_eV": -2.39, "lower_mark_eV": -4.3, "upper_mark_eV": -1.4}, "Pt 5d": {"electrons_per_atom": 9.0, "centre_eV": -4.66, "lower_mark_eV": -7.0, "upper_mark_eV": -2.2}, "Si 3p": {"electrons_per_atom": 3.0, "centre_eV": -5.14, "lower_mark_eV": -7.4, "upper_mark_eV": -1.6}}, "states_at_the_fermi_level_per_eV_per_atom": 0.54, "mean_states_per_eV_per_atom_in_ranges_from_the_fermi_level": {"−1.5 to 0 eV": 0.41, "−0.3 to 0 eV": 0.42, "0 to 0.3 eV": 0.57, "0 to 1.5 eV": 0.44}, "shares_at_the_fermi_level_percent": {"Ni 3d": 42, "Si 3p": 23, "Pt 5d": 21, "the rest": 14}, "states_at_the_fermi_level_per_eV_per_atom_of_its_element": {"Ni 3d": 0.67, "Pt 5d": 0.34, "Si 3p": 0.37}}, "structure": {"cell": {"a": 7.881, "b": 3.907, "c": 5.402}, "sites": [["Ni", "4c", 0.1261, 0.25, 0.0078], ["Pt", "4c", 0.1298, 0.25, 0.5081], ["Si", "4c", 0.3803, 0.25, 0.2672]], "relaxed_in": "r²SCAN", "starting_structure": "a calculated one from the Alexandria database"}, "ground_state": {"method": "r²SCAN", "program": "our DFT code", "energy_above_hull_meV_per_atom": 63, "magnetic_order": "none"}, "notes_on_the_results": {"notes": ["Within 1.5 eV of the Fermi level the density of states, per eV and atom and averaged over about 0.1 eV, is highest (0.96) at the lower end of that range. Within 1.5 eV of the Fermi level it is lowest (0.19) at −0.60 eV.", "The remaining notes are on the crystal's structure and ground state.", "The crystal lies 63 meV per atom above another structure of this formula, one from OQMD in space group P4/nmm."]}, "run_times": {"this_property": ["Our DFT code, r²SCAN single point with density of states (12 atoms, 315 k-points, 1,836-point k-mesh for the density of states): 23 s on 16 vCPUs (AMD EPYC)."]}}